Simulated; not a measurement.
{"formula": "Rb2RuCl4F2", "space_group": "C2/m", "property": "Bader charges", "method": {"name": "r²SCAN+rVV10, with Bader's analysis of the density", "program": "our DFT code", "known_error": "In our tests on over 100 crystals, our DFT code's and VASP's mean charges of an element differed by 0.01 e in the median, and by about 0.3 e at most, in perchlorates, where our DFT code's match a calculation with all the electrons."}, "notes": ["A Bader charge is not an oxidation state: in a salt it's usually smaller, and in an alloy it also counts how the atoms share the space.", "Our own script averages the atoms' charges, and gives any maximum of the density on a bond between two like atoms of a non-metal or metalloid to those atoms.", "The remaining notes are on the crystal's structure and ground state.", "Without a U, the gap in r²SCAN+rVV10 of a compound with moments on an open d shell can be several times too narrow.", "r²SCAN+rVV10 can choose the wrong magnetic order, or give one to a crystal that really has none."], "caution": "The crystal's structure or ground state is in some doubt; see the notes after the results.", "structure": {"cell": {"a": 9.077, "b": 9.842, "c": 6.664, "beta": 132.64}, "sites": [["Rb", "4g", 0, 0.2161, 0], ["Ru", "2c", 0, 0, 0.5], ["Cl", "4h", 0, 0.239, 0.5], ["Cl", "4i", 0.2808, 0, 0.9714], ["F", "4i", 0.1638, 0, 0.419]], "relaxed_in": "r²SCAN+rVV10", "starting_structure": "a calculated one, made by putting other elements into a structure from the Materials Project or the Crystallography Open Database and relaxing it with the learned potential PET-OMat"}, "values": {"mean_charges_e": {"Rb": 0.88, "Ru": 1.71, "Cl": -0.55, "F": -0.64}, "mean_basin_volumes_Å3": {"Rb": 26.0, "Ru": 11.7, "Cl": 30.0, "F": 16.6}}, "ground_state": {"method": "r²SCAN+rVV10", "program": "our DFT code", "energy_above_hull_meV_per_atom": 8, "magnetic_order": "antiferromagnetic"}, "notes_on_the_results": {"notes": ["The remaining notes are on the crystal's structure and ground state.", "The ground state leaves out spin–orbit coupling, which is strong on Ru, and can change or remove the moments, and with them the order and any gap."]}, "run_times": {"this_property": ["Our DFT code, r²SCAN+rVV10 single point with Bader charges (18 atoms, 96 k-points, spin-polarised): 43 s on 16 vCPUs (AMD EPYC)."]}}